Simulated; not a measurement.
{"formula": "Y6Sb3TeSe2", "space_group": "C2/m", "property": "Bader charges", "method": {"name": "r²SCAN+rVV10, with Bader's analysis of the density", "program": "our DFT code", "known_error": "In our tests on over 100 crystals, our DFT code's and VASP's mean charges of an element differed by 0.01 e in the median, and by about 0.3 e at most, in perchlorates, where our DFT code's match a calculation with all the electrons."}, "notes": ["A Bader charge is not an oxidation state: in a salt it's usually smaller, and in an alloy it also counts how the atoms share the space.", "Our own script averages the atoms' charges, and gives any maximum of the density on a bond between two like atoms of a non-metal or metalloid to those atoms.", "Electrons between the atoms, as in an electride, count as an atom's unless the density has a maximum there.", "The values leave out spin–orbit coupling."], "structure": {"cell": {"a": 18.561, "b": 4.274, "c": 8.525, "beta": 102.79}, "sites": [["Y", "4i", 0.1695, 0, 0.0787], ["Y", "4i", 0.1714, 0, 0.5926], ["Y", "4i", 0.4951, 0, 0.2407], ["Sb", "2a", 0, 0, 0], ["Sb", "4i", 0.3366, 0, 0.6678], ["Te", "2c", 0, 0, 0.5], ["Se", "4i", 0.3318, 0, 0.1653]], "relaxed_in": "r²SCAN+rVV10", "starting_structure": "a calculated one from the Alexandria database"}, "values": {"mean_charges_e": {"Y": 1.71, "Sb": -1.85, "Te": -1.5, "Se": -1.61}, "mean_basin_volumes_Å3": {"Y": 16.7, "Sb": 40.6, "Te": 39.6, "Se": 34.0}}, "ground_state": {"method": "r²SCAN+rVV10", "program": "our DFT code", "energy_above_hull_meV_per_atom": 21, "magnetic_order": "none"}, "run_times": {"this_property": ["Our DFT code, r²SCAN+rVV10 single point with Bader charges (12 atoms, 288 k-points): 25 s on 16 vCPUs (AMD EPYC)."]}}